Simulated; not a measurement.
{"formula": "LaP2", "space_group": "Cc", "property": "electronic permittivity and Born charges", "method": {"name": "HSE06 perturbation theory, with the ions held, on the structure from r²SCAN", "program": "dft", "known_error": "In our tests of HSE06 on 19 crystals without moments, the electronic permittivity was typically 2% from the measured one, and at worst 35% too low."}, "notes": ["The structure's stability wasn't tested in HSE06."], "caution": "Some of these results are doubtful; see the notes after them.", "structure": {"cell": {"a": 12.598, "b": 14.034, "c": 8.881, "beta": 134.65}, "sites": [["La", "4a", 0, 0.0376, 0], ["La", "4a", 0.1036, 0.4572, 0.9107], ["La", "4a", 0.1766, 0.2279, 0.7529], ["La", "4a", 0.3802, 0.1919, 0.5569], ["P", "4a", 0.0639, 0.1332, 0.3556], ["P", "4a", 0.2046, 0.3794, 0.3185], ["P", "4a", 0.294, 0.1289, 0.1459], ["P", "4a", 0.3135, 0.0346, 0.9538], ["P", "4a", 0.3213, 0.3722, 0.6552], ["P", "4a", 0.3954, 0.3691, 0.105], ["P", "4a", 0.4619, 0.2443, 0.3068], ["P", "4a", 0.4652, 0.1152, 0.9607]], "relaxed_in": "r²SCAN", "starting_structure": "a measured one from the Crystallography Open Database"}, "values": {"electronic_permittivity": null, "refractive_index": null, "principal_refractive_indices": null, "birefringence": null, "reflectance_below_the_gap": null, "electronic_polarisability_Å3_per_formula_unit": null, "electronic_permittivity_tensor": null, "born_charges_e": null}, "ground_state": {"method": "r²SCAN", "program": "dft", "energy_above_hull_meV_per_atom": 0, "magnetic_order": "none"}, "notes_on_the_results": {"notes": ["Those differ slightly, which adds to the error of any difference between the runs, and can by itself fail a check.", "The numbers that follow are only as calculated, and are too unsure to count as results. The response to a field didn't converge with the k-points of our usual mesh, and no finer one was run.", "Electronic permittivity ε∞, with the ions held: 12.16 along b, and from 11.40 to 11.84 in the plane of a and c, with a mean of 11.80. Well below the gap and above the vibrations, the mean gives a refractive index of 3.435, and the birefringence is 0.111.", "Born charges in e, as means over directions, with their range over an element's sites: La +3.50 to +4.15, P −3.00 to −0.49.", "Where the gap without exact exchange is narrow or closed, as it is here, HSE06's electronic permittivity can be far off.", "The remaining notes are on the crystal's structure and ground state.", "At its size, the gap in r²SCAN is typically 20 to 40% too narrow, by our tests, and can be under half the real one."]}, "run_times": {"this_property": ["HSE06 single point (24 atoms, 16 k-points): 29 s on 16 vCPUs (AMD EPYC).", "HSE06 DFPT permittivity and Born charges with their ground state (24 atoms, 16 k-points): 26 min on 32 vCPUs (Intel Xeon).", "r²SCAN DFPT permittivity and Born charges with their ground state (24 atoms, 16 k-points): 3.3 min on 16 vCPUs (AMD EPYC).", "r²SCAN DFPT permittivity and Born charges with their ground state (24 atoms, 48 k-points, further k-points of its own for the field's response): 93 s on 16 vCPUs (AMD EPYC).", "Together these used 15 vCPU-hours."]}}